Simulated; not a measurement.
{"formula": "CdBeS2", "space_group": "I-42d", "property": "Raman spectrum", "method": {"name": "harmonic modes at Γ, from force constants, Born charges and Raman tensors by perturbation theory in r²SCAN, with Placzek's formula for a powder's areas at 532 nm and 300 K, off resonance", "program": "The DFT code, with our own scripts for the modes, their symmetries and their areas", "known_error": "In our tests on 40 insulators, half of 110 measured Raman lines were met within 1.4%, and nine in ten within 7%; the line of largest area was the one that is measured strongest in 8 of 10 crystals (whose spectra we took from memory), and no efficiency was set against a measured one."}, "notes": ["Strongest means of largest area. Widths aren't calculated, and a narrow line may stand taller.", "Only a few kinds of bond are examined in naming a mode's motion, so it may also stretch others.", "The remaining notes are on the crystal's structure and ground state.", "The gap in r²SCAN is typically 20 to 30% too narrow, by our tests."], "caution": "Some of these results are doubtful; see the notes after them.", "structure": {"cell": {"a": 5.47, "c": 10.183}, "sites": [["Cd", "4a", 0, 0, 0], ["Be", "4b", 0, 0, 0.5], ["S", "8d", 0.3137, 0.25, 0.125]], "relaxed_in": "r²SCAN", "starting_structure": "a calculated one from the Alexandria database"}, "values": {"lines_allowed_by_symmetry": 13, "strongest_line_cm-1": 301, "strongest_line_percent_of_area": 50, "strongest_line_efficiency_1e-9_per_cm_per_sr": 440, "total_efficiency_1e-9_per_cm_per_sr": 880, "lines": [{"frequency_cm-1": 77, "symmetry": "E", "area_percent_of_strongest": 12, "kinetic_energy_and_motion": "Cd 85%"}, {"frequency_cm-1": 90, "symmetry": "B1", "area_percent_of_strongest": "<1", "kinetic_energy_and_motion": "Cd 94%"}, {"frequency_cm-1": 122, "symmetry": "B2", "area_percent_of_strongest": 44, "kinetic_energy_and_motion": "S 50%, Cd 35%"}, {"frequency_cm-1": 177, "symmetry": "E", "area_percent_of_strongest": 6, "kinetic_energy_and_motion": "S 55%, Cd 33%"}, {"frequency_cm-1": 273, "symmetry": "E", "area_percent_of_strongest": 5, "kinetic_energy_and_motion": "S 87%"}, {"frequency_cm-1": 289, "symmetry": "E", "area_percent_of_strongest": 5, "kinetic_energy_and_motion": "S 84%"}, {"frequency_cm-1": 300, "symmetry": "B2", "area_percent_of_strongest": 21, "kinetic_energy_and_motion": "S 91%"}, {"frequency_cm-1": 301, "symmetry": "A1", "area_percent_of_strongest": 100, "kinetic_energy_and_motion": "S 100%"}, {"frequency_cm-1": 317, "symmetry": "B1", "area_percent_of_strongest": "<1", "kinetic_energy_and_motion": "S 92%"}, {"frequency_cm-1": 468, "symmetry": "E", "area_percent_of_strongest": 1, "kinetic_energy_and_motion": "Be 85%, S 15%; stretches Be–S"}, {"frequency_cm-1": 492, "symmetry": "B2", "area_percent_of_strongest": "<1", "kinetic_energy_and_motion": "Be 76%, S 24%; stretches Be–S"}, {"frequency_cm-1": 519, "symmetry": "E", "area_percent_of_strongest": 3, "kinetic_energy_and_motion": "Be 90%; stretches Be–S"}, {"frequency_cm-1": 527, "symmetry": "B1", "area_percent_of_strongest": 2, "kinetic_energy_and_motion": "Be 97%; stretches Be–S"}], "optical_modes_by_where_symmetry_allows_them": {"Raman": "A1 + 3B1", "Raman and infrared": "3B2 + 6E", "neither Raman nor infrared": "2A2"}, "mean_electronic_permittivity": 5.37}, "ground_state": {"method": "r²SCAN", "program": "dft", "energy_above_hull_meV_per_atom": 36, "magnetic_order": "none"}, "notes_on_the_results": {"notes": ["A spectrum might not resolve the strongest and the line at 299.5 cm⁻¹. As one line, they would have an efficiency of 535 × 10⁻⁹ per cm and steradian, but only vibrations that symmetry makes equal count as one line here.", "In the vibration at 301 cm⁻¹, with the largest move of an atom taken as 0.1 Å, the first-order changes of length include +0.05 Å for Be–S (2.13 Å long) and −0.07 Å for Cd–S (2.54 Å long).", "With a least direct gap of only 2.97 eV in r²SCAN, the Raman strengths are rough, and in our test a gap of 1.2 eV gave ZnO the wrong strongest line. They grow fast as a gap narrows, so any error in the gap shows in them, and a laser of 2.33 eV that is near the real gap, or above it, gives other strengths, by resonance.", "Polar modes are given at their transverse frequencies, with only the Raman area that is scattered within about 15 cm⁻¹ of those. Their longitudinal and oblique waves scatter at other frequencies, up to 575 cm⁻¹, and are left out of the lines, the total and the shares.", "A separate calculation of its harmonic spectrum, by frozen waves, found no imaginary mode at its own wavevectors."]}, "run_times": {"this_property": ["r²SCAN DFPT Γ-point phonons, permittivity and Born charges with their ground state (8 atoms, 5×5×5 k-mesh, further k-points of its own for the field's response): 19 s on 16 vCPUs (AMD EPYC).", "r²SCAN DFPT Raman tensors and χ⁽²⁾ with their ground state (8 atoms, 5×5×5 k-mesh, further k-points of its own for the field's response): 45 s on 16 vCPUs (AMD EPYC).", "Together these used 17 vCPU-minutes."]}}